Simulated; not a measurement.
{"series": "O between two crystals of Cu(111)", "what_changes": "its amount", "about": "These values are gathered from the members' own records, and the series may have further members that aren't given here. A pair of members is compared in the methods that have both. The methods disagree on it if two put it in opposite orders, each by more than any stated margin, and it's otherwise too close to tell if one is within that margin. Signs are counted likewise. A percentage is null where the mean size is within the margin. Agreement between methods doesn't show that they're right.", "quantities": [{"quantity": "the specific resistance at 300 K, in fΩ m²", "methods_and_checks": ["Landauer transmission at zero bias between perfect leads, by plane-wave DFT, with every method on one structure. The value is 1/G − (1/G₁ + 1/G₂)/2, where G₁ and G₂ are the ballistic conductances of the two leads alone. A join with foreign atoms is in the lowest form that was found with the conductors' faces free to rearrange, and not as a process would leave it. Leads of one conductor are aligned or twinned, so their clean join has no ordinary grain boundary and little or no resistance, whereas two conductors' has its own. Its values can differ twofold between nearly tied forms, or between repeats. This method missed its lab check. On sharp joins of 27 pairs of elemental metals, the main method differed from the resistances measured in cold, mostly sputtered multilayers by a factor of 1.8 on average, with 16 too high, and several off by over threefold. A magnet counted by a quarter of the sum of its two spins' resistances. Without the 4 pairs that mix most in those samples the mean factor was 1.6. Where two pairs' measurements differ by over 75%, it ordered them rightly 83% of the time. Through a layer of h-BN it was many orders of magnitude under the one measurement, whose transferred sheet may not have been in clean contact. We found no usable measurement for a conducting liner, a residue or a compound's join."], "members": [{"member": "about 3 O atoms per nm²", "note": "It has 3.0 per nm². From the bottom up, the repeat's layers of atoms around the O are 12 Cu / 12 Cu / 1 O / 11 Cu / 1 O / 12 Cu / 12 Cu, with 2.1, 1.2, 0.9, 0.7, 1.4 and 2.1 Å between their mean heights. The plane there that the fewest bonds between the leads' atoms cross has 87% as many as in the lower crystal, counting a bond as fading from 2.6 to 2.91 Å. Other forms, in r²SCAN: 0.321 (0.00 J/m² higher) and 0.407 (0.01 J/m² higher).", "r²SCAN": 0.345, "PBEsol": 0.337, "LAK": 0.352}, {"member": "about 7.5 O atoms per nm²", "note": "It has 7.5 per nm². From the bottom up, the repeat's layers of atoms around the O are 12 Cu / 12 Cu / 5 O / 12 Cu / 12 Cu, with 2.1, 1.3, 1.3 and 2.1 Å between their mean heights. The plane there that the fewest bonds between the leads' atoms cross has 14% as many as in the lower crystal, counting a bond as fading from 2.6 to 2.91 Å. Other forms, in r²SCAN: 1.3 (0.02 J/m² higher) and 1.54 (0.02 J/m² higher).", "r²SCAN": 1.27, "PBEsol": 1.19, "LAK": 1.32}, {"member": "about 15 O atoms per nm²", "note": "It has 15.1 per nm². From the bottom up, the repeat's layers of atoms around the O are 12 Cu / 12 Cu / 9 O / 12 Cu / 1 O / 12 Cu / 12 Cu, with 2.1, 1.5, 1.5, 1.0, 1.2 and 2.1 Å between their mean heights. One plane there is crossed by no bond of under 2.91 Å between the leads' atoms. Other forms, in r²SCAN: 2.24 (0.01 J/m² higher) and 1.99 (0.03 J/m² higher).", "r²SCAN": 2.24, "PBEsol": 2.09, "LAK": 2.35}, {"member": "about 28 O atoms per nm²", "note": "It has 28.6 per nm². From the bottom up, the repeat's layers of atoms around the O are 12 Cu / 12 Cu / 8 Cu + 3 O (over 1.1 Å) / 4 O / 8 Cu / 4 O / 8 Cu / 4 O / 8 Cu / 4 O / 12 Cu / 12 Cu, with 2.0, 2.1, 1.2, 1.1, 1.1, 1.1, 1.1, 1.1, 1.1, 1.4 and 2.0 Å between their mean heights. The plane there that the fewest bonds between the leads' atoms cross has 2% as many as in the lower crystal, counting a bond as fading from 2.6 to 2.91 Å. Other forms, in r²SCAN: 57.4 (0.00 J/m² higher) and 45.3 (0.01 J/m² higher).", "r²SCAN": 71.8, "PBEsol": 53.6, "LAK": 84.1}, {"member": "about 45 O atoms per nm²", "note": "It has 45.2 per nm². From the bottom up, the repeat's layers of atoms around the O are 12 Cu / 12 Cu / 6 O / 8 Cu / 5 O / 8 Cu / 5 O / 8 Cu / 4 O / 8 Cu / 4 O / 8 Cu + 6 O (over 1.8 Å) / 12 Cu / 12 Cu, with 2.0, 1.5, 1.3, 1.1, 1.2, 1.2, 1.1, 1.1, 1.1, 1.1, 1.6, 2.2 and 2.1 Å between their mean heights. The plane there that the fewest bonds between the leads' atoms cross has 2% as many as in the lower crystal, counting a bond as fading from 2.6 to 2.91 Å. r²SCAN's resistance is with spin, and with moments of up to 0.6 μB at or near the join. Without spin the same structure has 12.2 fΩ m² (51% less). PBEsol kept moments too, so the value without spin needn't be the truer one. In PBEsol and LDA: some or all of the moments that the run started with faded. In PBEsol: the program warned of changed order. The largest moment between the leads is 0.6 μB in r²SCAN, 0.2 μB in PBEsol and 0.1 μB in LDA. Other forms, in r²SCAN: 20.5 (0.05 J/m² higher) and 30.4 (0.09 J/m² higher).", "r²SCAN": 25.1, "PBEsol": 12.0, "LDA": 11.5}], "agreement": {"margin": 0.02, "all methods": {"on_each_member's_sign": {"agree": 5, "disagree": 0}, "on_each_pair's_order": {"agree": 10, "disagree": 0}}, "PBEsol against r²SCAN": {"on_each_member's_sign": {"agree": 5, "disagree": 0}, "on_each_pair's_order": {"agree": 10, "disagree": 0}, "mean_difference": -6.31, "mean_absolute_difference_as_percent_of_the_mean_size": 31.3, "mean_absolute_difference_in_changes_between_members_as_percent_of_their_mean_size": 29.6}, "LAK against r²SCAN": {"on_each_member's_sign": {"agree": 4, "disagree": 0}, "on_each_pair's_order": {"agree": 6, "disagree": 0}, "mean_difference": 3.12, "mean_absolute_difference_as_percent_of_the_mean_size": 16.5, "mean_absolute_difference_in_changes_between_members_as_percent_of_their_mean_size": 17.2}}}, {"quantity": "the least work of separation that was found, with the foreign atoms free to take either face, in J/m²", "methods_and_checks": ["Plane-wave DFT, at 0 K, with the other methods as single points. A join with foreign atoms is in the lowest form that was found with the conductors' faces free to rearrange, and not as a process would leave it. Leads of one conductor are aligned or twinned, so their clean join has no ordinary grain boundary and little or no resistance, whereas two conductors' has its own. Its values can differ twofold between nearly tied forms, or between repeats. The work of separation is the least that was found for a cut at the join, with the foreign atoms free to take any place on either face, so a fast crack may need more. The leads' atoms only relax after each such move, though that can rebuild a face. None comes from or goes to the bulk on parting, so the faces keep any vacancies of the join. Works of adhesion missed our lab check, on 12 similar pairs, nearly all with Cu. Clean cells at 0 K differed from the measurements, most of which were made hot, by 99% of their size on average (10 too high)."], "members": [{"member": "about 3 O atoms per nm²", "note": "It has 3.0 per nm². From the bottom up, the repeat's layers of atoms around the O are 12 Cu / 12 Cu / 1 O / 11 Cu / 1 O / 12 Cu / 12 Cu, with 2.1, 1.2, 0.9, 0.7, 1.4 and 2.1 Å between their mean heights. The plane there that the fewest bonds between the leads' atoms cross has 87% as many as in the lower crystal, counting a bond as fading from 2.6 to 2.91 Å.", "r²SCAN": 2.54, "PBEsol": 2.65, "RPBE": 1.66}, {"member": "about 7.5 O atoms per nm²", "note": "It has 7.5 per nm². From the bottom up, the repeat's layers of atoms around the O are 12 Cu / 12 Cu / 5 O / 12 Cu / 12 Cu, with 2.1, 1.3, 1.3 and 2.1 Å between their mean heights. The plane there that the fewest bonds between the leads' atoms cross has 14% as many as in the lower crystal, counting a bond as fading from 2.6 to 2.91 Å.", "r²SCAN": 1.55, "PBEsol": 1.49, "RPBE": 0.67}, {"member": "about 15 O atoms per nm²", "note": "It has 15.1 per nm². From the bottom up, the repeat's layers of atoms around the O are 12 Cu / 12 Cu / 9 O / 12 Cu / 1 O / 12 Cu / 12 Cu, with 2.1, 1.5, 1.5, 1.0, 1.2 and 2.1 Å between their mean heights. One plane there is crossed by no bond of under 2.91 Å between the leads' atoms. On parting, 12 Cu of the leads moved by over 1 Å (up to 3.9), and the work includes whatever that rebuilding gains. A small or negative work, as in RPBE, is unsure, since these methods have no long-range dispersion and only r²SCAN relaxed the gap. A negative one can mean that the rearranged halves lie lower, or that the faces repel at that gap in that method.", "r²SCAN": 0.81, "PBEsol": 0.86, "RPBE": -0.14}, {"member": "about 28 O atoms per nm²", "note": "It has 28.6 per nm². From the bottom up, the repeat's layers of atoms around the O are 12 Cu / 12 Cu / 8 Cu + 3 O (over 1.1 Å) / 4 O / 8 Cu / 4 O / 8 Cu / 4 O / 8 Cu / 4 O / 12 Cu / 12 Cu, with 2.0, 2.1, 1.2, 1.1, 1.1, 1.1, 1.1, 1.1, 1.1, 1.4 and 2.0 Å between their mean heights. The plane there that the fewest bonds between the leads' atoms cross has 2% as many as in the lower crystal, counting a bond as fading from 2.6 to 2.91 Å. On parting, 21 Cu of the leads moved by over 1 Å (up to 3.6), and the work includes whatever that rebuilding gains.", "r²SCAN": 1.22, "PBEsol": 1.03, "RPBE": 0.43}, {"member": "about 45 O atoms per nm²", "note": "It has 45.2 per nm². From the bottom up, the repeat's layers of atoms around the O are 12 Cu / 12 Cu / 6 O / 8 Cu / 5 O / 8 Cu / 5 O / 8 Cu / 4 O / 8 Cu / 4 O / 8 Cu + 6 O (over 1.8 Å) / 12 Cu / 12 Cu, with 2.0, 1.5, 1.3, 1.1, 1.2, 1.2, 1.1, 1.1, 1.1, 1.1, 1.6, 2.2 and 2.1 Å between their mean heights. The plane there that the fewest bonds between the leads' atoms cross has 2% as many as in the lower crystal, counting a bond as fading from 2.6 to 2.91 Å. On parting, 4 Cu of the leads moved by over 1 Å (up to 1.6), and the work includes whatever that rebuilding gains.", "r²SCAN": 0.93, "PBEsol": 0.71, "RPBE": 0.34}], "agreement": {"margin": 0.05, "all methods": {"on_each_member's_sign": {"agree": 4, "disagree": 1}, "on_each_pair's_order": {"agree": 9, "disagree": 1}}, "PBEsol against r²SCAN": {"on_each_member's_sign": {"agree": 5, "disagree": 0}, "on_each_pair's_order": {"agree": 9, "disagree": 1}, "mean_difference": -0.062, "mean_absolute_difference_as_percent_of_the_mean_size": 8.9, "mean_absolute_difference_in_changes_between_members_as_percent_of_their_mean_size": 22.1}, "RPBE against r²SCAN": {"on_each_member's_sign": {"agree": 4, "disagree": 1}, "on_each_pair's_order": {"agree": 10, "disagree": 0}, "mean_difference": -0.818, "mean_absolute_difference_as_percent_of_the_mean_size": 58.0, "mean_absolute_difference_in_changes_between_members_as_percent_of_their_mean_size": 19.9}}}]}